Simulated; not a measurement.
{"formula": "NaLa(SO4)2·H2O", "space_group": "P3_121", "property": "second-order optical susceptibility", "method": {"name": "r²SCAN perturbation theory to third order, for the electrons at low frequency with the ions held", "program": "The DFT code, with our own scripts for the figures over directions", "known_error": "In our tests on 17 crystals with gaps over 1.5 eV in r²SCAN, a main entry was typically 15% from the one measured with infrared light and at worst 3 times it, in NaNO₂, and small entries were far rougher."}, "notes": ["The response has local fields but no excitons, and keeps r²SCAN's own gap, which is about 5.6 eV on its k-mesh, though a mesh can miss the band edges.", "d is half of χ⁽²⁾, in Voigt's notation with x along a and z along c. Symmetry, and Kleinman's at low frequency, gives the entries that aren't listed, and all change sign in the inverted crystal.", "A powder's d is Kurtz and Perry's root mean square over orientations, which ignores phase matching. The largest d is a size, without its sign.", "Miller's ratio is the powder's d over the cube of the mean linear susceptibility.", "The groups that contain hydrogen are held in one orientation here. In a real crystal such groups often turn or are disordered, which can average their share of the effect away.", "The remaining notes are on the crystal's structure and ground state.", "The gap in r²SCAN is typically 20 to 30% too narrow, by our tests."], "caution": "Some of these results are doubtful; see the notes after them.", "structure": {"cell": {"a": 7.075, "c": 12.956}, "sites": [["Na", "3a", 0.4759, 0, "1/3"], ["La", "3b", 0.435, 0, "5/6"], ["H", "6c", 0.06, 0.9534, 0.5311], ["S", "6c", 0.0119, 0.4551, 0.413], ["O", "3b", 0.0762, 0, "5/6"], ["O", "6c", 0.1171, 0.6191, 0.8459], ["O", "6c", 0.1322, 0.3953, 0.9854], ["O", "6c", 0.1345, 0.64, 0.3412], ["O", "6c", 0.1607, 0.4068, 0.473]], "relaxed_in": "r²SCAN", "starting_structure": "a measured one from the Crystallography Open Database"}, "values": {"powder_d_pm_per_V": 0.01, "largest_d_with_pump_and_harmonic_polarised_alike_pm_per_V": 0.01, "light_polarised_for_that_d": "along a", "d_pm_per_V": {"d11": -0.01}, "refractive_indices_for_light_polarised": {"across c": 1.579, "along c": 1.628}, "miller_ratio_pm_per_V": 0.001}, "measured": ["Measured: refractive index 1.564 (single crystal, at 589 nm, in the basal plane).", "Measured: refractive index 1.586 (single crystal, at 589 nm, along c)."], "ground_state": {"method": "r²SCAN", "program": "dft", "energy_above_hull_meV_per_atom": 0, "magnetic_order": "none"}, "notes_on_the_results": {"notes": ["A vibration at Γ is imaginary, at 148i cm⁻¹, so in r²SCAN the crystal would distort, unless zero-point motion or heat holds it. The values are for the structure as it stands.", "The remaining notes are on the crystal's structure and ground state.", "Learned potentials relaxed some other structures of this formula and put them higher, and DFT didn't calculate them, so one may still be lower."]}, "run_times": {"this_property": ["r²SCAN DFPT Raman tensors and χ⁽²⁾ with their ground state (45 atoms, 18 k-points, further k-points of its own for the field's response): 95 s on 16 vCPUs (Intel Xeon)."]}}